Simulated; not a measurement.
{"material": "amorphous Bi₅₀Zr₅₀ oxide", "nominal_atomic_percent": {"Bi": 18.18, "O": 63.64, "Zr": 18.18}, "how_its_cells_were_made": "The learned potential PET-MAD-S 1.6 cooled 6 melts of about 99 atoms (starting temperature 4000 to 4400 K) at 87 to 97 K/ps, with its pressure corrected to DFT's, to 45% of their starting temperature, and then to 300 K in a few ps. VASP, in r²SCAN+rVV10 without spin, then relaxed each glass's atoms and volume at 0 K. Springs kept the hot anions from pairing. So fast a quench leaves more disorder than a real glass has, and the composition may really crystallise or unmix.", "cell": "Number 1 of 6. One cell's values scatter about the glass's.", "atoms_in_the_cell": {"Bi": 18, "O": 63, "Zr": 18}, "structure": {"method": "A learned potential's quench, last relaxed in r²SCAN+rVV10 by our DFT code.", "cubic_cell_side_angstrom": 11.356, "positions_angstrom": {"Bi": [[11.24, 3.1, 6.33], [3.89, 9.06, 7.88], [9.63, 3.65, 2.41], [4.76, 5.27, 1.94], [9.79, 0.26, 0.43], [9.2, 0.25, 5.88], [6.93, 3.06, 5.82], [1.49, 1.87, 9.35], [9.59, 7.77, 5.79], [3.73, 4.16, 5.41], [1.48, 2.09, 2.88], [5.99, 6.86, 5.95], [0.15, 10.13, 7.99], [2.59, 0.6, 6.03], [0.88, 5.68, 3.88], [1.97, 10.27, 0.53], [10.65, 4.39, 10.07], [3.6, 5.2, 9.95]], "O": [[10.47, 2.13, 9.9], [3.2, 0.8, 2.31], [2.27, 2.78, 4.89], [2.29, 5.12, 6.67], [10.52, 1.88, 1.66], [8.57, 2.52, 3.88], [6.15, 9.71, 1.44], [3.54, 6.27, 0.45], [10.66, 9.95, 1.81], [9.17, 10.84, 3.87], [5.96, 7.06, 1.04], [7.78, 1.39, 10.64], [9.66, 8.29, 3.71], [10.74, 5.98, 2.49], [7.99, 0.1, 1.55], [6.82, 2.65, 8.49], [10.13, 5.65, 8.31], [3.59, 8.99, 2.17], [8.62, 3.91, 9.58], [8.07, 6.27, 6.22], [6.01, 8.7, 7.1], [1.52, 6.04, 9.59], [5.01, 4.01, 11.33], [0.49, 9.9, 10.26], [11.27, 3.71, 3.84], [8.13, 7.69, 8.89], [4.87, 2.78, 6.6], [6.03, 5.65, 7.71], [6.75, 8.77, 4.3], [0.96, 7.97, 0.99], [5.15, 1.71, 10.25], [2.1, 10.19, 7.21], [7.17, 5.67, 10.37], [7.45, 3.21, 1.25], [9.28, 2.63, 7.03], [4.66, 10.95, 6.92], [11.19, 6.2, 5.69], [5.83, 2.84, 3.96], [6.13, 10.99, 9.05], [8.41, 8.18, 1.43], [2.78, 8.58, 10.52], [0.57, 3.85, 8.34], [3.2, 1.47, 8.05], [1.18, 8.46, 3.96], [0.92, 0.3, 4.02], [8.99, 11.22, 8.38], [0.58, 1.18, 6.86], [3.61, 7.91, 6.1], [4.22, 10.1, 4.43], [2.1, 1.09, 11.31], [2.59, 3.4, 10.43], [6.4, 11.3, 3.65], [3.28, 3.52, 1.94], [3.62, 6.46, 3.54], [8.0, 9.91, 6.41], [4.26, 10.58, 0.2], [5.78, 8.48, 10.16], [5.55, 1.17, 1.37], [7.94, 9.82, 10.57], [10.21, 7.17, 11.01], [6.91, 0.94, 6.21], [0.49, 7.97, 8.14], [10.79, 9.92, 5.85]], "Zr": [[6.82, 3.34, 10.69], [7.44, 7.62, 11.05], [7.94, 5.72, 8.45], [7.86, 9.59, 2.82], [4.49, 8.32, 0.36], [8.78, 1.82, 8.84], [5.23, 1.33, 8.19], [7.54, 9.63, 8.54], [0.76, 7.8, 10.37], [0.75, 5.98, 7.62], [7.01, 1.8, 2.72], [6.37, 11.17, 11.17], [10.43, 7.76, 1.62], [11.16, 10.04, 3.82], [3.15, 8.29, 4.11], [4.66, 10.79, 2.48], [3.79, 2.13, 0.54], [6.09, 10.38, 5.51]]}}, "density": {"method": "The volume that VASP's r²SCAN+rVV10 gave after the learned potential's quench.", "known_error": "It was 4% from the measured density (root mean square) in 45 oxide glasses and dense films.", "g_per_cm3": 7.27}, "thermal_conductivity": {"method": "Calculated by the harmonic theory of Allen and Feldman, in r²SCAN+rVV10 without spin, by our plane-wave PAW DFT code. That relaxed the cell's atoms again at its volume, to 0.003 eV/Å, and found its force constants by perturbation theory, at 500 eV and Γ. They were interpolated to 4×4×4 wavevectors, with the long-ranged forces of the Born charges. A mode's diffusivity sums its couplings to the others by the heat flux, and we gave that sum's delta function a Gaussian's standard deviation of 0.96 meV, which is four spacings of the lower half of the modes. The modes have Bose–Einstein statistics, and the structure is frozen at every temperature. Anharmonicity, the long free paths of sound waves, any electrons' heat and a film's interfaces are left out.", "known_error": "It usually reads low, and it failed its check on films. For about 55 bulk oxide glasses at room temperature, it gave a median 0.8 of the measured value, and 0.65 to 1.1 for eight in ten. About a quarter of those were measured as diffusivities, which we multiplied by our own heat capacities. For 19 oxide and nitride films the median was 0.8 too, but that range was 0.5 to 1.6, and it predicted the changes between one laboratory's films no better than assuming none. In–Zn and In–Ga–Zn oxides read 0.45 to 0.75, and no oxide of Hf or Zr could be checked. Other temperatures are nearly unchecked, and the cold values can be much lower still, as Si₃N₄'s was at 100 K.", "at_300_k_w_per_m_k": 0.678, "along_x_y_and_z_at_300_k_w_per_m_k": [0.704, 0.642, 0.689], "by_temperature_w_per_m_k": {"100 K": 0.331, "150 K": 0.465, "200 K": 0.563, "250 K": 0.631, "300 K": 0.678, "400 K": 0.735, "500 K": 0.766, "600 K": 0.784}}, "dielectric_response": {"method": "Perturbation theory in r²SCAN+rVV10 by our DFT code, on a shifted 2×2×2 mesh, with the ions' part from the harmonic modes at Γ. One soft mode can dominate that part in a cell.", "known_error": "These weren't themselves checked against measurements. In 356 oxide cells both constants were a median 2% above those of a method in VASP, whose static constant erred by about 25% against measured oxides. That one was 1.6 to 1.8 times too high for five of nine films with much La or Zr, and only 0.4 to 0.6 of the four highest measured constants, those of Nb₂O₅, SrTa₂O₆, LaLuO₃ and a bismuth borate.", "electronic_dielectric_constant": 5.14, "static_dielectric_constant": 26.2, "mean_born_charges_e": {"Bi": 4.18, "O": -2.67, "Zr": 5.15}}, "run_times": ["r²SCAN+rVV10 relaxation, perturbation theory with a field and Allen–Feldman sums in our DFT code (99 atoms): 872 s on 16 vCPUs (AMD EPYC)."]}